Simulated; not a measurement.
{"formula": "CaCoZn3", "space_group": "Cmcm", "property": "electric field gradients and quadrupole couplings", "method": {"name": "r²SCAN", "program": "dft", "known_error": "In our tests on 74 crystals, none a known magnet or with a U, 83 quadrupole couplings lay typically 10% from the measured ones, but small ones can be far off, and in four salts with nearly degenerate d orbitals Fe's Mössbauer splittings were mostly 1.6 to 3 times too large."}, "notes": ["The gradients are for atoms at rest. Vzz is the tensor's principal value of largest size. A coupling is the size of eQVzz/h, for the isotope's tabulated quadrupole moment Q (Stone, IAEA, INDC(NDS)-0833, 2021). A site's number counts its element's sites in the structure's order.", "The gradients are those of the magnetic state, whose order, uneven filling of the orbitals or slight distortion can give a site a gradient or an asymmetry that the structure's symmetry forbids. Where it makes a site's atoms differ, the largest is given. An NQR line leaves out the hyperfine field of that order, which would split it.", "The remaining notes are on the crystal's structure and ground state.", "r²SCAN puts the magnetic metals Cr, Fe and Co too low in energy beside many of their compounds, so one that has been made can seem unstable, most of all where that element is among its competing phases.", "r²SCAN can give a metal moments that are too large, or that the real one lacks, and can choose the wrong order."], "caution": "Some of these results are doubtful; see the notes after them.", "structure": {"cell": {"a": 5.924, "b": 11.663, "c": 4.907}, "sites": [["Ca", "4c", 0, 0.3916, 0.25], ["Co", "4a", 0, 0, 0], ["Zn", "4c", 0, 0.8115, 0.25], ["Zn", "8g", 0.2218, 0.1448, 0.25]], "relaxed_in": "r²SCAN", "starting_structure": "a calculated one from the Alexandria database"}, "values": {"sites": {"Ca": {"Vzz_1e21_V_per_m2": -2.53, "asymmetry": 0.11, "isotope": "43Ca", "quadrupole_coupling_size_MHz": 2.49, "highest_NQR_line_MHz": 0.533}, "Co": {"Vzz_1e21_V_per_m2": 1.12, "asymmetry": 0.92, "Vzz_axis": "along a", "isotope": "59Co", "quadrupole_coupling_size_MHz": 11.4, "highest_NQR_line_MHz": 2.22}, "Zn1": {"Vzz_1e21_V_per_m2": -5.09, "asymmetry": 0.05, "isotope": "67Zn", "quadrupole_coupling_size_MHz": 15.0, "highest_NQR_line_MHz": 4.5}, "Zn2": {"Vzz_1e21_V_per_m2": -6.71, "asymmetry": 0.29, "isotope": "67Zn", "quadrupole_coupling_size_MHz": 19.8, "highest_NQR_line_MHz": 5.84}}}, "ground_state": {"method": "r²SCAN", "program": "dft", "energy_above_hull_meV_per_atom": 82, "magnetic_order": "antiferromagnetic", "kind_of_order_is_decided_in_this_method": false}, "notes_on_the_results": {"notes": ["By Löwdin's projections, Co's d orbitals hold 7.95 electrons, and dxy + dx²−y² − (dxz + dyz)/2 − dz² is −0.08, with z along the axis of Vzz. These counts move charge from anions to cations, so they compare only between sites with like neighbours, and to about 0.03 electron. A positive imbalance makes Vzz more positive, but uneven p orbitals, which aren't counted, often outweigh it.", "At Ca, Zn1 and Zn2, a coarser mesh of k-points may change the gradient by up to a quarter, or by 0.04 × 10²¹ V/m² where it is small.", "Where the asymmetry is near 1, Vzz's sign and axis say little.", "The remaining notes are on the crystal's structure and ground state.", "The magnetic order is undecided, since the lowest states are too close to rank with confidence."]}, "run_times": {"this_property": ["r²SCAN single point with electric field gradients, 2 runs (20 atoms, spin-polarised): 79 s (252 k-points) and 1.8 min (560 k-points) on 16 vCPUs (AMD EPYC).", "r²SCAN single point (20 atoms, 252 k-points, spin-polarised): 1.9 min on 16 vCPUs (AMD EPYC).", "Together these used 80 vCPU-minutes."]}}